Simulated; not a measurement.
{"formula": "CrTi2Te6", "space_group": "P-3m1", "property": "plasma frequency and Fermi velocity", "method": {"name": "r²SCAN+rVV10", "program": "The DFT code and BoltzTraP2 26.3.1", "known_error": "In our tests on 28 metals, its plasma frequencies missed the measured ones by 13% in the median and were mostly too high, most of all in the magnets Fe and FeSn, at 1.7 and 2.6 times the measured."}, "notes": ["BoltzTraP2 interpolated the bands from 1661 irreducible k-points. The sums over the Fermi surface are at 300 K, without spin–orbit coupling. The plasma frequency is Drude's, unscreened. All electrons are taken to have one mean free path λ, which isn't calculated. Correlations that make electrons heavier are left out.", "These are the figures of the magnetic order that is given, and can change much with that order.", "The remaining notes are on the crystal's structure and ground state.", "r²SCAN+rVV10 can give a metal moments that are too large, or that the real one lacks, and can choose the wrong order."], "caution": "The crystal's structure or ground state is in some doubt; see the notes after the results.", "structure": {"cell": {"a": 3.804, "c": 19.255}, "sites": [["Cr", "1a", 0, 0, 0], ["Ti", "2c", 0, 0, 0.3299], ["Te", "2d", "1/3", "2/3", 0.0811], ["Te", "2d", "1/3", "2/3", 0.4172], ["Te", "2d", "1/3", "2/3", 0.7577]], "relaxed_in": "r²SCAN+rVV10", "starting_structure": "a calculated one, made by putting other elements into a structure from the Materials Project or the Crystallography Open Database and relaxing it with the learned potential PET-OMat"}, "values": {"plasma_frequency_eV": 2.74, "rms_fermi_velocity_1e5_m_per_s": 4.32, "resistivity_times_mean_free_path_1e-16_ohm_m2": 31.0, "lowest_plasma_frequency_eV": 1.68, "highest_plasma_frequency_eV": 3.14, "resistivity_times_mean_free_path_along_best_axis_1e-16_ohm_m2": 23.6, "resistivity_times_mean_free_path_along_worst_axis_1e-16_ohm_m2": 83.1, "spin_polarisation_of_current_percent": -1}, "ground_state": {"method": "r²SCAN+rVV10", "program": "dft", "energy_above_hull_meV_per_atom": 6, "magnetic_order": "ferromagnetic", "kind_of_order_is_decided_in_this_method": false}, "notes_on_the_results": {"notes": ["The plasma frequency is 3.14 eV in the ab plane and 1.68 along c, with a root mean square of 2.74.", "The resistivity times λ is 23.6 × 10⁻¹⁶ Ω m² in the ab plane and 83.1 along c, with a harmonic mean of 31.0.", "The mean plasma frequency is 1.93 eV for the majority spin and 1.95 eV for the minority spin, which add in squares. In these sums the two spins have 0.24 and 0.17 states per eV and atom, with root-mean-square velocities of 3.95 and 4.80 × 10⁵ m/s. With one relaxation time, the current's spin polarisation is 1%, in favour of the minority spin.", "The remaining notes are on the crystal's structure and ground state.", "The crystal's relaxation moved far from the starting structure.", "The crystal's relaxation began in space group P3m1 with 9 atoms in the primitive cell, and ended within 0.03 Å of the higher symmetry of space group P-3m1.", "The magnetic order is undecided, since the lowest states are too close to rank with confidence."]}, "run_times": {"this_property": ["r²SCAN+rVV10 single point with band energies, 10 runs (9 atoms, 450 k-points, spin-polarised): from 16 s (bands at 38 k-points) to 94 s (bands at 744 k-points) on 16 vCPUs (AMD EPYC), summing to 6.8 min.", "BoltzTraP2, band interpolation and Boltzmann transport, 5 runs (9 atoms, 20 bands): from 6 s (38 irreducible k-points) to 27 s (1,661 irreducible k-points) on 4 vCPUs (AMD EPYC), summing to 66 s.", "Together these used 1.9 vCPU-hours."]}}